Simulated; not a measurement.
{"formula": "CsFe2PdCl8", "space_group": "C2/m", "property": "relaxed structure and formation energy", "method": {"name": "r²SCAN+U+rVV10 (U = 2.5 eV on Fe)", "program": "dft", "known_error": "On oxides and halides with a U in our tests, it missed measured formation enthalpies by 0.03 eV per atom and volumes by 2% on average. Its competing phases and elements may have used any of our builds. Put on one zero, their energies agreed within 0.13 meV per atom in nine of ten, but about one magnetic run in fifty ended in another state."}, "notes": ["A learned potential took the relaxation's first steps, and DFT finished it. No distortion of lower symmetry was looked for, except any that an order of spins or orbitals brings, so the crystal may be unstable against one.", "The hull is built from a list of measured and predicted phases of these elements, in the same method. Most of those were relaxed by a learned potential and then loosely by DFT, which in a few left the potential's cell as it was.", "The energies of the metals with a U, and of O₂, F₂ and Cl₂, each have a shift that is fitted to measured formation enthalpies.", "A label such as Cl1 counts that element's sites, in the structure's order.", "Our list of phases has no other structure of this formula, so none was compared.", "Its gap is called direct or indirect in the zone of the magnetic cell, which is twice as large as the crystal's primitive cell and folds its bands.", "r²SCAN+U+rVV10 can choose the wrong magnetic order, or give one to a crystal that really has none."], "caution": "Some of these results are doubtful; see the notes after them.", "structure": {"cell": {"a": 12.553, "b": 6.71, "c": 8.675, "beta": 112.18}, "sites": [["Cs", "2a", 0, 0, 0], ["Fe", "4i", 0.1928, 0, 0.6608], ["Pd", "2d", 0, 0.5, 0.5], ["Cl", "4i", 0.1919, 0, 0.4085], ["Cl", "4i", 0.3667, 0, 0.8538], ["Cl", "8j", 0.0953, 0.2562, 0.7118]], "relaxed_in": "r²SCAN+U+rVV10 (U = 2.5 eV on Fe)", "before_relaxation": {"source": "a calculated one from the Alexandria database", "space_group": "C2/m", "cell": {"a": 13.903, "b": 6.783, "c": 9.135, "beta": 116.68}, "sites": [["Cs", "2a", 0, 0, 0], ["Fe", "4i", 0.1886, 0, 0.6617], ["Pd", "2d", 0, 0.5, 0.5], ["Cl", "4i", 0.1806, 0, 0.4169], ["Cl", "4i", 0.3535, 0, 0.861], ["Cl", "8j", 0.1007, 0.2575, 0.7022]]}}, "values": {"formation_energy_eV_per_atom": -1.141, "energy_above_hull_meV_per_atom": 99, "band_gap_eV": 0.92, "gap_is_direct": false, "least_direct_gap_eV": 0.99, "density_g_per_cm3": 3.11, "volume_Å3_per_atom": 28.19, "magnetic_order": "antiferromagnetic", "kind_of_order_is_decided_in_this_method": true, "net_moment_μB_per_formula_unit": 0.0, "dimensions_of_bonding": 3, "is_polar": false, "nearest_neighbours_Å": {"Fe–Cl": 2.18, "Pd–Cl": 2.41, "Cs–Cl": 3.45}, "neighbours": {"Cs": "10 Cl (2 at 3.45, 4 at 3.59 and 4 at 3.75 Å)", "Fe": "4 Cl (1 at 2.18, 1 at 2.19 and 2 at 2.25 Å) [FeCl₄ tetrahedron, angles 100 to 114°]", "Pd": "4 Cl at 2.41 Å [PdCl₄ square, angles 85 to 95°]", "Cl1": "1 Fe at 2.18 Å and 1 Cs at 3.45 Å", "Cl2": "1 Fe at 2.19 Å and 2 Cs at 3.75 Å", "Cl3": "1 Fe at 2.25 Å, 1 Pd at 2.41 Å (Fe–Cl–Pd 121°) and 1 Cs at 3.59 Å"}, "lowest_mixture_of_other_formulas": [{"formula": "Cs3Fe2Cl9", "space_group": "P6_3/mmc", "share_of_atoms": 0.389, "formation_energy_eV_per_atom": -1.696, "structure_is_from": "the Materials Project"}, {"formula": "FeCl2", "space_group": "C2/m", "share_of_atoms": 0.25, "formation_energy_eV_per_atom": -1.217, "structure_is_from": "the Materials Project"}, {"formula": "PdCl2", "space_group": "P2_1/c", "share_of_atoms": 0.25, "formation_energy_eV_per_atom": -0.637, "structure_is_from": "the Materials Project"}, {"formula": "FeCl3", "space_group": "R-3", "share_of_atoms": 0.111, "formation_energy_eV_per_atom": -1.054, "structure_is_from": "the Materials Project"}], "energy_above_that_mixture_meV_per_atom": 99}, "notes_on_the_results": {"notes": ["Through its 4 Cl, Fe shares corners with 2 Pd. Through its 4 Cl, Pd shares corners with 4 Fe. That count leaves out Cs.", "The formation energy is relative to bcc Cs, Fe's fitted energy, fcc Pd (ferromagnetic in r²SCAN+rVV10, unlike the real metal; the moments lower that metal by about 10 meV per Pd atom) and Cl₂'s fitted energy.", "Occupations of the d shells' natural orbitals, out of 1 for each spin, with U = 2.5 eV on Fe: Fe, majority 1.00 × 3, 0.99 × 2 and minority 0.27 × 2, 0.22, 0.14, 0.13.", "The crystal has moments on Pd, which has no U, and in our tests on such compounds the gap in r²SCAN+U+rVV10 was typically a third of HSE06's."]}, "run_times": {"relaxation_and_ground_state": ["The learned potential PET-OMat, first guess at the structure, which DFT may not use (12 atoms): 8 s on 4 vCPUs (AMD EPYC).", "r²SCAN+U+rVV10 single point (12 atoms, 30 k-points, spin-polarised): 2.2 min on 4 vCPUs (Intel Xeon).", "r²SCAN+U+rVV10 single point, 3 runs (12 atoms, spin-polarised, light settings): from 20 s to 27 s (both of those: 72 k-points) on 16 vCPUs (Intel Xeon), summing to 74 s.", "r²SCAN+U+rVV10 relaxation, 2 runs (12 atoms, 60 k-points, spin-polarised): 14 s (2 steps) and 25 s (7 steps) on 16 vCPUs (Intel Xeon).", "r²SCAN+U+rVV10 single point, 32 runs (spin-polarised): from 6 s (12 atoms, 72 k-points, light settings) to 56 s (24 atoms, 36 k-points, light settings) on 16 vCPUs, summing to 12 min.", "r²SCAN+U+rVV10 single point, 2 runs (12 atoms): 26 s (30 k-points, spin-polarised) and 31 s (60 k-points, light settings) on 4 vCPUs (Intel Xeon).", "r²SCAN+U+rVV10 single point with band energies, 2 runs (24 atoms, 72 k-points, spin-polarised): 1.9 min (bands at 37 k-points) and 2.6 min (bands at 78 k-points) on 16 vCPUs (Intel Xeon).", "Together these used 5.0 vCPU-hours."]}}